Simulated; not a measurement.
{"formula": "La2YNi2", "space_group": "P4/mbm", "property": "electric field gradients and quadrupole couplings", "method": {"name": "r²SCAN", "program": "our DFT code", "known_error": "In our tests on 74 crystals, 83 quadrupole couplings of various elements lay typically 10% from the measured ones, and within 25% four times in five, though small ones can be far off."}, "notes": ["The gradients are for atoms at rest. Vzz is the tensor's principal value of largest size. A coupling is the size of eQVzz/h, for the isotope's tabulated quadrupole moment Q (Stone, IAEA, INDC(NDS)-0833, 2021).", "The gradient at Ni is less sure than the known error says. In our repeats of gradients over 0.3 × 10²¹ V/m² that passed our other checks, our DFT code's and VASP's sizes differed by over a quarter at 17 of 48 sites of Ni and 12 of 44 of Ir, against 4% of all others."], "caution": "Some of these results are doubtful; see the notes after them.", "structure": {"cell": {"a": 7.769, "c": 3.974}, "sites": [["La", "4g", 0.1663, 0.6663, 0], ["Y", "2b", 0, 0, 0.5], ["Ni", "4h", 0.3786, 0.8786, 0.5]], "relaxed_in": "r²SCAN", "starting_structure": "a calculated one from the Alexandria database"}, "values": {"sites": {"La": {"Vzz_1e21_V_per_m2": 8.5, "asymmetry": 0.24, "Vzz_axis": "at right angles to c", "isotope": "139La", "quadrupole_coupling_size_MHz": 42.3, "highest_NQR_line_MHz": 9.02}, "Y": {"Vzz_1e21_V_per_m2": 2.0, "asymmetry": 0.0}, "Ni": {"Vzz_1e21_V_per_m2": 2.72, "asymmetry": 0.33, "isotope": "61Ni", "quadrupole_coupling_size_MHz": 10.6, "highest_NQR_line_MHz": 5.42}}}, "ground_state": {"method": "r²SCAN", "program": "our DFT code", "energy_above_hull_meV_per_atom": 96, "magnetic_order": "none"}, "notes_on_the_results": {"notes": ["At Y and Ni, a coarser mesh of k-points may change the gradient by up to a quarter, or by 0.04 × 10²¹ V/m² where it is small."]}, "run_times": {"this_property": ["Our DFT code, r²SCAN single point with electric field gradients, 2 runs (10 atoms): 17 s (784 k-points) and 39 s (1,664 k-points) on 16 vCPUs (Intel Xeon)."]}}